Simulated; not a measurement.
{"formula": "MgNi3In2", "space_group": "Cmmm", "property": "electric field gradients and quadrupole couplings", "method": {"name": "r²SCAN", "program": "our DFT code", "known_error": "In our tests on 74 crystals, 83 quadrupole couplings of various elements lay typically 10% from the measured ones, and within 25% four times in five, though small ones can be far off."}, "notes": ["The gradients are for atoms at rest. Vzz is the tensor's principal value of largest size. A coupling is the size of eQVzz/h, for the isotope's tabulated quadrupole moment Q (Stone, IAEA, INDC(NDS)-0833, 2021). A site's number counts its element's sites in the structure's order.", "Spin–orbit coupling is left out, which can move the gradients at and beside In. In our tests it moved some heavy elements' by next to nothing, and Bi's in Bi₂Se₃ by over half."], "caution": "Some of these results are doubtful; see the notes after them.", "structure": {"cell": {"a": 4.299, "b": 12.96, "c": 3.158}, "sites": [["Mg", "2a", 0, 0, 0], ["Ni", "2c", 0.5, 0, 0.5], ["Ni", "4j", 0, 0.1707, 0.5], ["In", "4i", 0, 0.3385, 0]], "relaxed_in": "r²SCAN", "starting_structure": "a calculated one from the Alexandria database"}, "values": {"sites": {"Mg": {"Vzz_1e21_V_per_m2": -0.37, "asymmetry": 0.53, "isotope": "25Mg", "quadrupole_coupling_size_MHz": 1.8, "highest_NQR_line_MHz": 0.514}, "Ni1": {"Vzz_1e21_V_per_m2": 0.33, "asymmetry": 0.06, "isotope": "61Ni", "quadrupole_coupling_size_MHz": 1.3, "highest_NQR_line_MHz": 0.651}, "Ni2": {"Vzz_1e21_V_per_m2": 0.53, "asymmetry": 0.26, "isotope": "61Ni", "quadrupole_coupling_size_MHz": 2.07, "highest_NQR_line_MHz": 1.04}, "In": {"Vzz_1e21_V_per_m2": 1.91, "asymmetry": 0.11, "Vzz_axis": "along c", "isotope": "115In", "quadrupole_coupling_size_MHz": 35.7, "highest_NQR_line_MHz": 5.95}}}, "ground_state": {"method": "r²SCAN", "program": "our DFT code", "energy_above_hull_meV_per_atom": 55, "magnetic_order": "none"}, "notes_on_the_results": {"notes": ["By Löwdin's projections, In's p orbital along the axis of Vzz holds 0.82 electrons, and the two across it 0.93 each on average. These counts move charge from anions to cations, so they compare only between sites with like neighbours, and to about 0.03 electron. In our tests an imbalance of under 0.2 electron followed the gradient poorly.", "The gradient at Ni1 and Ni2 is less sure than the known error says. In our repeats of gradients over 0.3 × 10²¹ V/m² that passed our other checks, our DFT code's and VASP's sizes differed by over a quarter at 17 of 48 sites of Ni and 12 of 44 of Ir, against 4% of all others.", "At Mg, Ni1 and Ni2, a coarser mesh of k-points may change the gradient by up to a quarter, or by 0.04 × 10²¹ V/m² where it is small."]}, "run_times": {"this_property": ["Our DFT code, r²SCAN single point with electric field gradients (6 atoms, 4,500 k-points): 18 s on 16 vCPUs (AMD EPYC).", "Our DFT code, r²SCAN single point with electric field gradients (6 atoms, 2,112 k-points): 30 s on 4 vCPUs (AMD EPYC).", "Our DFT code, r²SCAN single point (6 atoms, 960 k-points): 28 s on 4 vCPUs (AMD EPYC).", "Together these used 8.7 vCPU-minutes."]}}